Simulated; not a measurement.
{"formula": "BaIrO4", "space_group": "P-1", "property": "orbital make-up of the electronic states", "method": {"name": "r²SCAN, with Löwdin's projections of the states", "program": "our DFT code", "known_error": "In our tests on 61 crystals, our DFT code and VASP agreed within 0.05 eV on a centre and 1 point on a share nine times in ten, but another choice of orbitals often changes a share by 10 to 60% of itself, and typically moves a centre by 0.1 eV, or by 0.3 for an early metal's d and 0.7 for a metal's p."}, "notes": ["Our DFT code projects the states on free atoms' orbitals, made orthogonal by Löwdin's method, and our own script averages over energy, so counts and shares are approximate.", "A shell's centre is the mean energy of the middle 80% of its filled states, over all its element's atoms, and its marks are the means around their 10% and 90% points. Its count includes its share of the bonds, so a formally empty shell has one too.", "What a shell has below the lowest energy that is counted, as in the 2s bands of N, O and F, is left out, so its count can be short.", "Energies are from the valence-band top, and states are counted down to −12 eV, or −17 for Ba 5p. A shell may have gaps between its marks, so its centre is a mean and needn't be a level. Weight in a distant band can pull a mark far out, and the centre too.", "The shares of the highest filled and the lowest empty state are means over any states that are degenerate with them. Those within 0.3 eV can differ, since a flatter band nearby can outweigh that state.", "The rest of the states lies in shells that aren't named, such as most elements' outer s, or in no orbital, as between the atoms. Most metals' empty p shells aren't projected on, so their neighbours' counts and shares take in part of that weight.", "The empty d shell of Ba is projected on for the shares, and not for the counts.", "The d shell of Ba is wide enough to take in part of the neighbours' states, so its weight in the filled states can be too high.", "These states are calculated without spin–orbit coupling, which would split Ba 5p and Ir 5d.", "The remaining notes are on the crystal's structure and ground state.", "The magnetic orders were compared without spin–orbit coupling, which is strong on Ir, and can change which is lowest.", "r²SCAN can choose the wrong magnetic order, or give one to a crystal that really has none."], "caution": "The crystal's structure or ground state is in some doubt; see the notes after the results.", "structure": {"cell": {"a": 5.677, "b": 6.207, "c": 6.346, "alpha": 102.33, "beta": 109.86, "gamma": 100.52}, "sites": [["Ba", "2i", 0.1447, 0.2479, 0.3365], ["Ir", "2i", 0.4966, 0.2516, 0.9962], ["O", "2i", 0.2091, 0.139, 0.7269], ["O", "2i", 0.3077, 0.9627, 0.0667], ["O", "2i", 0.3224, 0.6602, 0.6849], ["O", "2i", 0.3229, 0.5075, 0.0783]], "relaxed_in": "r²SCAN", "starting_structure": "a calculated one from the Alexandria database"}, "values": {"filled_shells": {"Ba 5p": {"electrons_per_atom": 5.9, "centre_eV": -11.62, "lower_mark_eV": -11.8, "upper_mark_eV": -10.4}, "Ir 5d": {"electrons_per_atom": 6.1, "centre_eV": -5.09, "lower_mark_eV": -7.2, "upper_mark_eV": -0.6}, "O 2p": {"electrons_per_atom": 4.9, "centre_eV": -3.57, "lower_mark_eV": -6.7, "upper_mark_eV": -1.3}}, "shares_within_0.3_eV_of_the_valence_band_top_percent": {"O 2p": 56, "Ir 5d": 38, "Ba 5d": 3, "the rest": 2}, "shares_within_0.3_eV_of_the_conduction_band_bottom_percent": {"O 2p": 51, "Ir 5d": 42, "Ba 5d": 4, "the rest": 3}, "shares_of_the_highest_filled_state_percent": {"O 2p": 55, "Ir 5d": 40, "Ba 5d": 3, "the rest": 2}, "shares_of_the_lowest_empty_state_percent": {"O 2p": 50, "Ir 5d": 41, "Ba 5d": 5, "the rest": 4}}, "ground_state": {"method": "r²SCAN", "program": "our DFT code", "energy_above_hull_meV_per_atom": 71, "magnetic_order": "antiferromagnetic", "kind_of_order_is_decided_in_this_method": false}, "notes_on_the_results": {"notes": ["The highest energy at which Ba 5p holds most of the states is −11.34 eV, and the next band begins 3.90 eV above that.", "The remaining notes are on the crystal's structure and ground state.", "The crystal's relaxation began in space group C2/c with 12 atoms in the primitive cell, and didn't keep that symmetry.", "The magnetic order is undecided, since the lowest states are too close to rank with confidence.", "Without a U, the gap in r²SCAN of a compound with moments on an open d shell can be several times too narrow."]}, "run_times": {"this_property": ["Our DFT code, r²SCAN single point with density of states, 2 runs (24 atoms, 100 k-points, 480-point k-mesh for the density of states, spin-polarised): 94 s to 1.9 min each on 16 vCPUs (AMD EPYC).", "Of these, the runs added for the analysis of the shells (methods run: r²SCAN) used 31 vCPU-minutes.", "Of these, the runs added for the analysis of the band edges (methods run: r²SCAN) used 25 vCPU-minutes.", "A calculation may also rest on runs that weren't added for it."]}}